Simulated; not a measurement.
{"formula": "C16H2Br2F10N4", "space_group": "P-1", "property": "electric field gradients and quadrupole couplings", "method": {"name": "r²SCAN+rVV10", "program": "dft", "known_error": "In our tests on 74 crystals, 83 quadrupole couplings of various elements lay typically 10% from the measured ones, and within 25% four times in five, though small ones can be far off."}, "notes": ["The gradients are for atoms at rest. Vzz is the tensor's principal value of largest size. A coupling is the size of eQVzz/h, for the isotope's tabulated quadrupole moment Q (Stone, IAEA, INDC(NDS)-0833, 2021). A site's number counts its element's sites in the structure's order.", "Our tests had no ²H, and no ¹⁴N in a molecule. Where water or a CH₃, NH₃ or NH₄ group turns, a measured coupling is an average, and can be far smaller.", "The remaining notes are on the crystal's structure and ground state.", "In a crystal of molecules, the gap in r²SCAN+rVV10 was typically 35 to 45% narrower than by G₀W₀ in our tests."], "values": {"sites": {"C1": {"Vzz_1e21_V_per_m2": 2.99, "asymmetry": 0.31}, "C2": {"Vzz_1e21_V_per_m2": 2.45, "asymmetry": 0.09}, "C3": {"Vzz_1e21_V_per_m2": 3.1, "asymmetry": 0.47}, "C4": {"Vzz_1e21_V_per_m2": -3.13, "asymmetry": 0.2}, "C5": {"Vzz_1e21_V_per_m2": 2.8, "asymmetry": 0.38}, "C6": {"Vzz_1e21_V_per_m2": -3.71, "asymmetry": 0.03}, "C7": {"Vzz_1e21_V_per_m2": 2.15, "asymmetry": 0.32}, "C8": {"Vzz_1e21_V_per_m2": -4.4, "asymmetry": 0.77}, "H": {"Vzz_1e21_V_per_m2": 2.83, "asymmetry": 0.06, "isotope": "2H", "quadrupole_coupling_size_MHz": 0.196, "highest_NQR_line_MHz": 0.15}, "N1": {"Vzz_1e21_V_per_m2": -9.84, "asymmetry": 0.27, "isotope": "14N", "quadrupole_coupling_size_MHz": 4.87, "highest_NQR_line_MHz": 3.97}, "N2": {"Vzz_1e21_V_per_m2": -9.62, "asymmetry": 0.22, "isotope": "14N", "quadrupole_coupling_size_MHz": 4.76, "highest_NQR_line_MHz": 3.82}, "Br": {"Vzz_1e21_V_per_m2": 79.7, "asymmetry": 0.22, "Vzz_axis": "towards a neighbouring C", "isotope": "79Br", "quadrupole_coupling_size_MHz": 595, "highest_NQR_line_MHz": 300}, "F1": {"Vzz_1e21_V_per_m2": 27.5, "asymmetry": 0.01}, "F2": {"Vzz_1e21_V_per_m2": 27.5, "asymmetry": 0.0}, "F3": {"Vzz_1e21_V_per_m2": 28.3, "asymmetry": 0.08}, "F4": {"Vzz_1e21_V_per_m2": 28.8, "asymmetry": 0.09}, "F5": {"Vzz_1e21_V_per_m2": 27.6, "asymmetry": 0.01}}}, "structure": {"cell": {"a": 4.827, "b": 8.523, "c": 10.096, "alpha": 90.64, "beta": 93.46, "gamma": 103.4}, "sites": [["C", "2i", 0.0198, 0.1966, 0.3119], ["C", "2i", 0.0793, 0.9731, 0.4527], ["C", "2i", 0.1329, 0.0576, 0.334], ["C", "2i", 0.138, 0.7528, 0.596], ["C", "2i", 0.1907, 0.8354, 0.4727], ["C", "2i", 0.3245, 0.6953, 0.0628], ["C", "2i", 0.374, 0.8747, 0.2716], ["C", "2i", 0.4702, 0.1872, 0.8372], ["H", "2i", 0.0603, 0.2584, 0.2196], ["N", "2i", 0.2844, 0.0068, 0.2424], ["N", "2i", 0.3398, 0.7859, 0.3797], ["Br", "2i", 0.293, 0.5741, 0.6291], ["F", "2i", 0.123, 0.7645, 0.0109], ["F", "2i", 0.1977, 0.562, 0.1243], ["F", "2i", 0.2814, 0.2688, 0.7842], ["F", "2i", 0.3253, 0.0646, 0.9063], ["F", "2i", 0.4679, 0.6539, 0.9648]], "relaxed_in": "r²SCAN+rVV10", "starting_structure": "a measured one from the Crystallography Open Database"}, "ground_state": {"method": "r²SCAN+rVV10", "program": "dft", "energy_above_hull_meV_per_atom": 194, "magnetic_order": "none"}, "notes_on_the_results": {"notes": ["By Löwdin's projections, Br's p orbital along the axis of Vzz holds 1.15 electrons, and the two across it 1.92 each on average. These counts move charge from anions to cations, so they compare only between sites with like neighbours, and to about 0.03 electron. In our tests such counts followed large changes of a gradient, but not always those of about 10%."]}, "run_times": {"this_property": ["r²SCAN+rVV10 single point with electric field gradients (34 atoms, 108 k-points): 21 s on 16 vCPUs (Intel Xeon).", "r²SCAN+rVV10 single point (34 atoms, 108 k-points): 28 s on 16 vCPUs (Intel Xeon).", "Together these used 13 vCPU-minutes."]}}